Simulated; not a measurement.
{"formula": "V3CoNi12", "space_group": "P4/mmm", "property": "magnetic ground state among collinear orders", "method": {"name": "r²SCAN", "program": "dft", "known_error": "On metals of V to Ni other than oxides and halides in our tests, it told rightly whether a magnet has a net moment or is an antiferromagnet in 82 of 96, made strong magnets' net moments 14% too large on average, and gave moments to 13 of 22 that have no magnetic order. Its competing phases and elements may have used any of our builds. Put on one zero, their energies agreed within 0.13 meV per atom in nine of ten, but about one magnetic run in fifty ended in another state."}, "notes": ["The moments are spins alone, and a site's is that within a sphere whose radius is about 0.4 of its atom's shortest bond.", "A label such as V1 counts that element's sites, in the structure's order.", "Moments that are too large can reverse the polarisation's sign, as they do in iron.", "r²SCAN puts the magnetic metals Cr, Fe and Co too low in energy beside many of their compounds, so one that has been made can seem unstable, most of all where that element is among its competing phases.", "In our tests r²SCAN made most magnetic metals' net moments too large, a few by over half. A weak moment can be several times too large, and even a large one may not be real."], "caution": "Some of these results are doubtful; see the notes after them.", "values": {"magnetic_order": "ferrimagnetic", "kind_of_order_is_decided_in_this_method": false, "net_moment_μB_per_formula_unit": 1.68, "magnetisation_T": 0.11, "site_moments_μB": {"V1": -0.81, "V2": -0.33, "Co": 2.09, "Ni1": 0.04, "Ni2": 0.53, "Ni5": 0.23}, "spin_polarisation_at_fermi_level_percent": -84, "list_of_orders": [{"order": "the ground state's order (spins opposed in none of the V1–V1 pairs at 3.52 Å, none of the Co–Co pairs at 3.52 Å and all of the Co–V1 pairs at 7.02 Å)", "energy_meV_per_magnetic_atom": -5.2}, {"order": "spins opposed in all of the V1–V1 pairs at 3.52 Å, none of the Co–Co pairs at 3.52 Å and half of the Co–V1 pairs at 7.02 Å", "energy_meV_per_magnetic_atom": -4.4}, {"order": "spins opposed in none of the V1–V1 pairs at 3.52 Å, none of the Co–Co pairs at 3.52 Å and half of the Co–V1 pairs at 7.02 Å", "energy_meV_per_magnetic_atom": -3.5}, {"order": "parallel spins", "energy_meV_per_magnetic_atom": 0}]}, "structure": {"cell": {"a": 3.516, "c": 14.049}, "sites": [["V", "1a", 0, 0, 0], ["V", "2g", 0, 0, 0.2562], ["Co", "1b", 0, 0, 0.5], ["Ni", "1c", 0.5, 0.5, 0], ["Ni", "1d", 0.5, 0.5, 0.5], ["Ni", "2h", 0.5, 0.5, 0.2487], ["Ni", "4i", 0, 0.5, 0.1257], ["Ni", "4i", 0, 0.5, 0.3733]], "relaxed_in": "r²SCAN", "starting_structure": "a calculated one from the Alexandria database"}, "ground_state": {"method": "r²SCAN", "program": "dft", "energy_above_hull_meV_per_atom": 47}, "notes_on_the_results": {"notes": ["By their coarse meshes of k-points, the list's energies can be several meV off.", "The polarisation is averaged over about 0.1 eV, and is negative since it favours the minority spin.", "The magnetic order is undecided, since the lowest states are too close to rank with confidence. One of them has opposed spins and no net moment, and the values are for another. Spins are parallel out to 5.56 Å, and opposed in all of the Co–V1 pairs at 7.02 Å and in none of the Co–Co pairs at 7.03 Å. That leaves out the V and Ni atoms with smaller moments.", "This is the lowest state found from 14 collinear starts. The list's distances and energies, per magnetic atom, are from rougher runs with fewer k-points, on the structure relaxed from parallel spins. With the full k-points, and relaxed only where that promised a gain, this state lies 6.4 meV per magnetic atom below parallel spins. Relaxing this order promised next to no gain, so its structure is the one to which the parallel start relaxed. The list leaves out further states, from +10.6 up. The atoms that count as magnetic here are 1/3 of the V, all of the Co and 1/12 of the Ni."]}}